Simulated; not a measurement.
{"formula": "Rb2AgAuCl6", "space_group": "I4/mmm", "property": "electric field gradients and quadrupole couplings", "method": {"name": "r²SCAN+rVV10", "program": "dft", "known_error": "These runs use's own PAW data, which differ from the ground state's."}, "notes": ["The gradients are for atoms at rest. Vzz is the tensor's principal value of largest size. A coupling is the size of eQVzz/h, for the isotope's tabulated quadrupole moment Q (Stone, IAEA, INDC(NDS)-0833, 2021). A site's number counts its element's sites in the structure's order.", "Spin–orbit coupling is left out, which can move the gradients at and beside Au. In our tests it moved some heavy elements' by next to nothing, and Bi's in Bi₂Se₃ by over half.", "The remaining notes are on the crystal's structure and ground state.", "r²SCAN+rVV10 puts Cu's and Ag's filled d levels too high, so such a compound's gap is typically 1 to 2 eV too narrow, and can close."], "values": {"sites": {"Rb": {"Vzz_1e21_V_per_m2": 1.03, "asymmetry": 0.0, "isotope": "87Rb", "quadrupole_coupling_size_MHz": 3.33, "highest_NQR_line_MHz": 1.67}, "Ag": {"Vzz_1e21_V_per_m2": -11.7, "asymmetry": 0.0}, "Au": {"Vzz_1e21_V_per_m2": -5.8, "asymmetry": 0.0, "Vzz_axis": "along c", "isotope": "197Au", "quadrupole_coupling_size_MHz": 76.7, "highest_NQR_line_MHz": 38.3}, "Cl1": {"Vzz_1e21_V_per_m2": 12.5, "asymmetry": 0.0, "isotope": "35Cl", "quadrupole_coupling_size_MHz": 24.7, "highest_NQR_line_MHz": 12.3}, "Cl2": {"Vzz_1e21_V_per_m2": 26.3, "asymmetry": 0.04, "isotope": "35Cl", "quadrupole_coupling_size_MHz": 52.0, "highest_NQR_line_MHz": 26.0}}}, "structure": {"cell": {"a": 7.106, "c": 10.839}, "sites": [["Rb", "4d", 0, 0.5, 0.25], ["Ag", "2a", 0, 0, 0], ["Au", "2b", 0, 0, 0.5], ["Cl", "4e", 0, 0, 0.2226], ["Cl", "8h", 0.2669, 0.2669, 0]], "relaxed_in": "r²SCAN+rVV10", "starting_structure": "a calculated one from the Open Quantum Materials Database"}, "ground_state": {"method": "r²SCAN+rVV10", "program": "dft", "energy_above_hull_meV_per_atom": 0, "magnetic_order": "none"}, "notes_on_the_results": {"notes": ["By Löwdin's projections in the DFT code, Au's d orbitals hold 9.33 electrons, and dxy + dx²−y² − (dxz + dyz)/2 − dz² is −0.50, with z along the axis of Vzz. These counts move charge from anions to cations, so they compare only between sites with like neighbours, and to about 0.03 electron. A positive imbalance makes Vzz more positive, but uneven p orbitals, which aren't counted, often outweigh it.", "The gradient at Au is less sure than the known error says. Those of linear gold(I) were 11 to 38% too small, and those of square-planar gold(III) up to 1.9 mm/s off, most of all where the measured one is near zero."]}, "run_times": {"this_property": ["r²SCAN+rVV10 single point with electric field gradients (10 atoms, 144 k-points): 19 s on 4 vCPUs (Intel Xeon).", "r²SCAN+rVV10 single point (10 atoms, 144 k-points): 24 s on 4 vCPUs (Intel Xeon).", "Together these used 2.9 vCPU-minutes."]}}